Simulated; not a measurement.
{"material": "amorphous SiO₂/largely crystalline HfO₂ with an oxide layer of 75% Al and 25% Sr", "family": "dipole layers between amorphous silica and largely crystalline hafnia", "design": {"dopant": "Al", "codopant": "Sr", "share": 25}, "added_cations_1e14_per_cm2": {"Al": 5.44, "Sr": 1.81}, "method": "Learned potentials made this structure. NEP89 quenched the two films, and PET-MAD relaxed them, and then, with every mass set to 25 u, melted the middle of the stack at 5000 K, held it at 3200 K for 4.5 ps, cooled it to 1400 K in 9 ps and then to 100 K, and relaxed it. r²SCAN at 500 eV (PAW, Γ point, dipole correction) then relaxed it for up to 12 steps, towards 0.12 eV/Å. Atoms tagged 0 stayed where the potentials put them, and those tagged 2 moved as one body. The undoped stacks' and crystalline oxides' values were calculated beforehand in the DFT code, with the same PAW files. A threshold shift is the vacuum step of a blank, which is the same stack with a layer of HfO₂, less this stack's.", "check_against_measurements": "This method missed its check: for six elements, differences between mean shifts were 0.32 V off, where 0.25 was allowed and predicting no change gives 0.44. That supports a large change's direction, and not its size. The other quantities are unchecked. Measured with Al alone, in other stacks: +40 mV for each 10¹⁴/cm² (Suarez-Segovia et al., IEEE Electron Device Letters), and +0.12 V for 0.56 nm of its oxide (Zheng et al., IEEE Transactions on Electron Devices, 2022). Measured with Sr alone, in other stacks: the most negative of five caps of unknown dose (Kirsch et al., Applied Physics Letters, 2008), whose shifts were 0.25 to 0.6 V in size (Sivasubramani et al., VLSI Symposium 2007).", "limits": "There is no silicon channel, gate metal or fixed charge, and the layer was put at the interface by hand. The potentials have no explicit long-range electrostatics. PET-MAD's energies favour large dipoles more than r²SCAN's do, so it probably exaggerates differences between layers. The slab's free faces can set its gap. The melt's height is fixed by an assumed volume for each oxide, which the added thickness mostly repeats.", "note": "This is one small glass. Its step scatters from glass to glass by 0.6 to 1.2 V, depending on the layer, so only the mean of many is a prediction. A state's shares are as the DFT code divides it among the atoms, and another division would give other shares.", "zero_of_the_shifts": "The blank only adds HfO₂ to HfO₂, which should shift nothing, yet its vacuum step lies 0.26 ± 0.05 V from that of the stack with no layer, for an unknown cause. So the zero of these shifts is unsure by about that much, and those from the blank were mostly more negative than the measured ones. This layer's mean shift is negative from the blank and positive from the stack with no layer, so the calculation doesn't show which way it moves a threshold.", "threshold_shift_of_all_cells_V": {"mean": -0.218, "standard_error": 0.081, "cells": 128, "mean_from_the_stack_with_no_layer": 0.046}, "r2SCAN": {"vacuum_step_hafnia_less_silica_eV": -0.201, "slab_gap_eV": 3.865, "highest_filled_state_shares": {"O": 0.96, "Si": 0.0, "Hf": 0.04, "Al": 0.0, "Sr": 0.0}, "lowest_empty_state_shares": {"O": 0.51, "Si": 0.04, "Hf": 0.4, "Al": 0.03, "Sr": 0.02}, "threshold_shift_V": -1.089, "largest_force_left_eV_per_angstrom": 0.09, "dopants": {"Al": {"effective_coordination_number": 4.0, "oxygen_bond_angstrom": 1.765, "share_of_its_oxygens_on_Si": 0.57, "share_of_its_oxygens_on_Hf": 0.43}, "Sr": {"effective_coordination_number": 5.77, "oxygen_bond_angstrom": 2.562, "share_of_its_oxygens_on_Si": 0.45, "share_of_its_oxygens_on_Hf": 0.64}}, "Si_O_Si_bridges": 40, "oxygens_on_one_Si": 16, "O_O_bonds": 0}, "structure_from_the_learned_potentials": {"cell_angstrom": [10.5, 10.5, 29.0], "elements": "O Si O Si O O O Si Si Si Si O O O O O O O Si O O O O O O O O Si Si O O O Si Si Si Si O O O O O Si O Si Si O O Si O O O Si Si Si O O Si O O O O O O O O O O Si Si O O Si O O O Hf Hf O O O O Hf Hf O O Hf O O O Hf Hf O Hf O O O O O O Hf Hf Hf O Hf Hf O O O O O O O O O Hf Hf Hf O O O O Hf Hf O O O Hf O O Hf O Hf Hf O Hf O O O O Hf O O O O Al O Sr O O O O Al O Al O O O O Sr Al Al O Al", "tags": "0001110010001000011100110010001011000011000011100001111111001111101111101221112211222212211111211122221112111111111222212222221111212121221222221111111111111111111", "positions_angstrom": [[5.39, 8.342, 5.972], [2.246, 3.444, 6.056], [2.34, 6.485, 8.04], [3.321, 0.093, 13.178], [9.019, 5.216, 10.692], [4.585, 10.198, 12.2], [1.194, 2.421, 5.338], [0.856, 8.887, 6.554], [8.98, 4.076, 9.566], [4.861, 2.137, 6.67], [2.404, 6.354, 6.41], [0.125, 1.775, 7.663], [8.985, 7.197, 12.123], [1.341, 10.381, 6.116], [5.27, 7.155, 8.287], [6.27, 3.005, 6.682], [5.158, 4.375, 8.53], [3.64, 3.267, 10.494], [1.545, 2.012, 11.631], [7.138, 6.112, 16.582], [3.773, 2.955, 5.763], [7.704, 4.504, 8.566], [9.633, 9.583, 13.501], [3.885, 4.262, 13.13], [3.962, 6.274, 6.042], [1.108, 8.76, 8.152], [2.528, 8.095, 10.183], [6.443, 4.4, 7.535], [5.823, 9.786, 6.585], [7.312, 9.922, 5.996], [9.42, 9.539, 10.728], [1.628, 7.661, 5.816], [6.128, 6.826, 15.44], [5.059, 4.319, 14.232], [0.986, 2.712, 8.643], [5.941, 8.342, 9.143], [6.418, 5.698, 6.543], [5.719, 9.681, 8.214], [2.876, 1.458, 12.414], [0.399, 0.611, 15.044], [4.353, 1.982, 8.221], [0.433, 1.247, 6.16], [5.031, 0.62, 6.112], [8.786, 10.09, 6.549], [0.442, 0.058, 13.53], [7.294, 0.382, 10.353], [4.45, 7.696, 12.764], [1.553, 7.498, 9.053], [9.752, 8.802, 6.286], [9.444, 0.815, 5.697], [1.853, 4.984, 5.72], [3.156, 4.25, 11.687], [10.103, 6.324, 11.177], [5.44, 8.826, 12.173], [0.317, 1.269, 12.414], [1.65, 3.619, 12.038], [7.36, 1.908, 10.893], [6.032, 2.606, 10.321], [0.121, 3.906, 9.29], [8.699, 10.322, 8.164], [7.515, 8.368, 9.47], [6.503, 4.433, 13.56], [4.981, 2.927, 15.088], [0.229, 6.902, 9.805], [1.437, 1.868, 10.004], [2.088, 3.343, 7.654], [3.274, 5.68, 11.047], [8.309, 9.819, 9.625], [4.782, 3.039, 9.396], [8.624, 2.626, 10.185], [4.914, 5.697, 15.176], [5.295, 6.881, 6.685], [6.248, 2.661, 17.695], [7.748, 0.575, 23.658], [7.42, 9.325, 21.845], [1.283, 4.144, 17.1], [4.491, 2.227, 16.891], [0.594, 3.955, 19.924], [10.189, 0.58, 23.607], [4.892, 9.332, 21.648], [8.695, 2.346, 18.027], [9.76, 1.857, 16.116], [1.058, 4.075, 22.133], [2.497, 4.074, 23.66], [4.939, 7.58, 23.607], [8.894, 5.826, 23.233], [6.065, 0.282, 19.755], [7.748, 4.075, 23.662], [2.171, 2.325, 21.846], [7.294, 0.553, 18.125], [6.816, 6.919, 18.553], [2.876, 8.589, 16.714], [7.749, 4.102, 17.454], [4.862, 6.58, 17.935], [2.498, 0.574, 23.66], [7.194, 7.089, 14.256], [7.762, 8.974, 18.148], [8.856, 7.046, 19.267], [7.42, 2.327, 21.846], [3.643, 5.825, 23.234], [3.644, 9.324, 23.233], [6.308, 4.077, 22.135], [2.03, 5.506, 15.56], [10.233, 2.064, 19.489], [0.01, 5.884, 19.444], [2.17, 9.325, 21.845], [1.884, 9.79, 13.271], [0.715, 7.686, 20.041], [5.392, 8.223, 15.789], [0.376, 3.515, 15.345], [1.094, 0.612, 19.873], [3.167, 0.656, 17.1], [0.67, 2.181, 17.634], [0.201, 9.275, 17.926], [2.052, 10.065, 18.308], [1.057, 0.576, 22.134], [8.894, 2.326, 23.235], [10.189, 4.081, 23.604], [10.143, 2.332, 21.649], [3.186, 3.618, 17.362], [7.749, 7.575, 23.659], [1.058, 7.576, 22.132], [8.894, 9.325, 23.234], [2.498, 7.574, 23.658], [10.142, 9.335, 21.648], [10.142, 5.834, 21.648], [3.214, 6.645, 16.956], [9.948, 6.582, 14.763], [1.689, 5.956, 18.121], [0.632, 5.156, 14.105], [2.17, 5.824, 21.845], [9.556, 8.981, 19.53], [6.308, 7.576, 22.134], [8.385, 0.365, 16.266], [6.307, 0.575, 22.133], [5.621, 0.262, 16.793], [7.421, 5.825, 21.847], [10.189, 7.58, 23.604], [3.502, 9.269, 19.233], [3.643, 2.324, 23.235], [4.893, 2.331, 21.651], [4.938, 4.08, 23.606], [4.939, 0.577, 23.606], [4.892, 5.834, 21.65], [3.617, 7.312, 11.231], [6.96, 9.167, 12.56], [6.629, 0.595, 14.497], [8.159, 2.897, 15.298], [9.757, 4.8, 17.72], [5.218, 8.248, 10.594], [9.154, 4.624, 13.366], [8.585, 6.281, 13.657], [7.161, 5.001, 19.036], [5.055, 9.353, 19.914], [7.54, 2.051, 12.524], [6.021, 7.877, 20.051], [4.052, 0.053, 14.619], [0.739, 6.037, 12.278], [9.385, 8.64, 16.023], [8.698, 8.94, 12.183], [4.261, 9.682, 16.195], [8.894, 0.444, 19.573], [7.918, 3.43, 13.621]]}, "structure_after_r2SCAN": {"cell_angstrom": [10.5, 10.5, 29.0], "elements": "O Si O Si O O O Si Si Si Si O O O O O O O Si O O O O O O O O Si Si O O O Si Si Si Si O O O O O Si O Si Si O O Si O O O Si Si Si O O Si O O O O O O O O O O Si Si O O Si O O O Hf Hf O O O O Hf Hf O O Hf O O O Hf Hf O Hf O O O O O O Hf Hf Hf O Hf Hf O O O O O O O O O Hf Hf Hf O O O O Hf Hf O O O Hf O O Hf O Hf Hf O Hf O O O O Hf O O O O Al O Sr O O O O Al O Al O O O O Sr Al Al O Al", "tags": "0001110010001000011100110010001011000011000011100001111111001111101111101221112211222212211111211122221112111111111222212222221111212121221222221111111111111111111", "positions_angstrom": [[5.39, 8.342, 5.972], [2.246, 3.444, 6.056], [2.34, 6.485, 8.04], [3.239, 0.042, 13.086], [8.987, 5.231, 10.644], [4.519, 10.186, 12.11], [1.194, 2.421, 5.338], [0.856, 8.887, 6.554], [8.977, 4.068, 9.554], [4.861, 2.137, 6.67], [2.404, 6.354, 6.41], [0.125, 1.775, 7.663], [8.945, 7.205, 12.048], [1.341, 10.381, 6.116], [5.27, 7.155, 8.287], [6.27, 3.005, 6.682], [5.158, 4.375, 8.53], [3.595, 3.26, 10.461], [1.465, 1.964, 11.585], [7.04, 6.043, 16.407], [3.773, 2.955, 5.763], [7.704, 4.504, 8.566], [9.577, 9.537, 13.463], [3.672, 4.221, 13.111], [3.962, 6.274, 6.042], [1.108, 8.76, 8.152], [2.511, 8.097, 10.187], [6.443, 4.4, 7.535], [5.823, 9.786, 6.585], [7.312, 9.922, 5.996], [9.403, 9.555, 10.717], [1.628, 7.661, 5.816], [6.01, 6.762, 15.292], [4.896, 4.243, 14.158], [0.986, 2.712, 8.643], [5.941, 8.342, 9.143], [6.418, 5.698, 6.543], [5.719, 9.681, 8.214], [2.796, 1.433, 12.372], [0.365, 0.591, 14.954], [4.353, 1.982, 8.221], [0.433, 1.247, 6.16], [5.031, 0.62, 6.112], [8.786, 10.09, 6.549], [0.384, 0.005, 13.46], [7.261, 0.384, 10.304], [4.389, 7.704, 12.743], [1.553, 7.498, 9.053], [9.752, 8.802, 6.286], [9.444, 0.815, 5.697], [1.853, 4.984, 5.72], [3.035, 4.231, 11.631], [10.069, 6.337, 11.123], [5.388, 8.821, 12.141], [0.236, 1.213, 12.341], [1.53, 3.579, 11.94], [7.338, 1.899, 10.861], [6.01, 2.615, 10.315], [0.121, 3.906, 9.29], [8.699, 10.322, 8.164], [7.512, 8.367, 9.466], [6.307, 4.312, 13.418], [4.828, 2.861, 15.022], [0.203, 6.909, 9.754], [1.419, 1.819, 9.959], [2.088, 3.343, 7.654], [3.215, 5.662, 11.007], [8.297, 9.823, 9.615], [4.764, 3.044, 9.394], [8.611, 2.623, 10.173], [4.781, 5.638, 15.071], [5.295, 6.881, 6.685], [6.138, 2.564, 17.581], [7.581, 0.466, 23.476], [7.253, 9.216, 21.663], [1.172, 4.051, 17.0], [4.358, 2.139, 16.825], [0.453, 3.85, 19.733], [10.022, 0.47, 23.426], [4.724, 9.222, 21.467], [8.583, 2.276, 17.897], [9.659, 1.8, 15.997], [0.89, 3.965, 21.952], [2.33, 3.964, 23.478], [4.771, 7.47, 23.425], [8.727, 5.716, 23.052], [5.92, 0.182, 19.601], [7.581, 3.965, 23.481], [2.004, 2.215, 21.664], [7.167, 0.498, 17.999], [6.701, 6.85, 18.382], [2.757, 8.49, 16.527], [7.64, 4.022, 17.3], [4.75, 6.495, 17.764], [2.331, 0.464, 23.478], [7.048, 6.978, 14.07], [7.625, 8.903, 17.986], [8.733, 6.966, 19.072], [7.253, 2.217, 21.665], [3.475, 5.715, 23.053], [3.476, 9.214, 23.052], [6.14, 3.967, 21.953], [1.923, 5.42, 15.45], [10.098, 1.956, 19.341], [-0.127, 5.797, 19.286], [2.003, 9.216, 21.664], [1.808, 9.727, 13.148], [0.574, 7.599, 19.855], [5.335, 8.183, 15.65], [0.256, 3.445, 15.222], [0.951, 0.489, 19.705], [3.04, 0.571, 16.983], [0.555, 2.082, 17.493], [0.053, 9.201, 17.749], [1.913, 9.955, 18.147], [0.89, 0.466, 21.953], [8.727, 2.216, 23.054], [10.022, 3.971, 23.422], [9.976, 2.223, 21.468], [3.072, 3.545, 17.259], [7.582, 7.465, 23.478], [0.891, 7.466, 21.95], [8.726, 9.215, 23.052], [2.331, 7.464, 23.476], [9.975, 9.225, 21.466], [9.974, 5.724, 21.467], [3.09, 6.556, 16.831], [9.854, 6.54, 14.663], [1.569, 5.862, 17.996], [0.534, 5.097, 14.032], [2.003, 5.714, 21.664], [9.42, 8.895, 19.37], [6.14, 7.466, 21.952], [8.261, 0.327, 16.115], [6.14, 0.465, 21.952], [5.494, 0.185, 16.686], [7.254, 5.715, 21.666], [10.022, 7.471, 23.423], [3.382, 9.136, 19.028], [3.476, 2.215, 23.054], [4.726, 2.221, 21.47], [4.771, 3.97, 23.425], [4.772, 0.467, 23.424], [4.724, 5.724, 21.468], [3.583, 7.284, 11.222], [6.906, 9.176, 12.524], [6.494, 0.614, 14.427], [8.027, 2.892, 15.223], [9.634, 4.72, 17.554], [5.2, 8.213, 10.576], [9.02, 4.598, 13.266], [8.51, 6.259, 13.548], [7.038, 4.93, 18.865], [4.916, 9.247, 19.741], [7.502, 2.007, 12.483], [5.886, 7.78, 19.871], [3.955, -0.02, 14.523], [0.694, 6.015, 12.216], [9.184, 8.562, 15.917], [8.64, 8.935, 12.143], [4.153, 9.592, 16.087], [8.756, 0.351, 19.421], [7.783, 3.422, 13.552]]}, "run_times": ["melt and quench of 2 cells with the learned potential PET-MAD, 64 runs (163 atoms): 3,071 to 5,896 s each on 4 vCPUs (AMD EPYC, Intel Xeon).", "r²SCAN relaxation, 128 runs (163 atoms): 116 to 960 s each on 16 vCPUs (AMD EPYC, Intel Xeon).", "HSE06 single point, 4 runs (163 atoms): 497 to 855 s each on 16 vCPUs (AMD EPYC, Intel Xeon)."]}